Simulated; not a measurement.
{"formula": "NbNi3", "space_group": "Pmmn", "property": "phonon-limited electrical resistivity", "method": {"name": "Harmonic phonons and their coupling to the electrons by linear response in r²SCAN, without spin–orbit coupling, and then the Boltzmann equation, whose result our own script scales to the converged plasma energy", "program": "dft", "known_error": "In our tests it gave 0.35 to 1.6 times the measured resistivities of 37 compounds, and typically 0.85 times."}, "notes": ["The mesh of phonons stands for a supercell 13 Å wide. The electrons' smearing of 0.4 eV, with which the phonons were calculated, can hide a weak charge-density wave. For the sums over the Fermi surface, the phonons and their coupling were interpolated onto a much denser mesh.", "The resistivity that is given without an axis is the inverse of the conductivity's mean over directions, the mean free path is a mean too, and the plasma energy a root mean square.", "In our tests on 20 superconductors, λ in r²SCAN was typically 1.5 times the value inferred from experiment."], "caution": "Some of these results are doubtful; see the notes after them.", "structure": {"origin_choice": 2, "cell": {"a": 4.216, "b": 5.062, "c": 4.512}, "sites": [["Nb", "2a", 0.25, 0.25, 0.1505], ["Ni", "2b", 0.25, 0.75, 0.1833], ["Ni", "4e", 0.25, 0.001, 0.6583]], "relaxed_in": "r²SCAN", "starting_structure": "a measured one from the Crystallography Open Database"}, "values": {"resistivity_300K_microohm_cm": 25, "resistivity_by_axis_300K_microohm_cm": {"a": 21, "b": 19, "c": 44}, "resistivity_rise_300K_percent_per_K": 0.38, "resistivity_77K_microohm_cm": 3.0, "resistivity_of_8nm_wire_along_best_of_three_axes_300K_microohm_cm": 33, "current_weighted_mean_free_path_300K_nm": 7.0, "drude_lifetime_300K_fs": 16, "electronic_thermal_conductivity_by_wiedemann_franz_300K_W_per_m_K": 30, "plasma_energy_eV": 3.5, "plasma_energy_by_axis_eV": {"a": 3.7, "b": 3.9, "c": 2.8}, "root_mean_square_fermi_speed_1e6_m_per_s": 0.29, "states_of_both_spins_at_fermi_level_per_eV_per_atom": 0.65, "electron_phonon_coupling_lambda": 0.29, "transport_electron_phonon_coupling": 0.28, "phonon_energy_below_which_half_of_the_transport_coupling_lies_meV": 22, "phonon_energy_below_which_half_of_the_resistivity_at_77K_lies_meV": 19}, "ground_state": {"method": "r²SCAN", "program": "dft", "energy_above_hull_meV_per_atom": 0, "magnetic_order": "none"}, "notes_on_the_results": {"notes": ["In μΩ cm, the resistivity is 1207 times the transport coupling, λ_tr, over the square of the plasma energy in eV, times 0.94 for how fully 300 K excites the phonons, and times 0.94 for the rest: the current favours the states that scatter least, and the bands change within kT of the Fermi level. The rise with temperature and the value at 77 K are by Ziman's formula, which at 77 K lay 10 to 80% above the full Boltzmann equation in our tests.", "The wire is a square one along b, the best of three directions at right angles, whose walls scatter every electron diffusely. Wires in other directions may differ: in our two tests on cubic metals, they gave up to 7% more in NiAl, and about twice as much in ReO₃.", "The mean free path isn't scaled to the converged plasma energy, and its convergence with the mesh for the Fermi surface wasn't checked. With an eighth of the points on the mesh for the Fermi surface, the resistivity comes out within 1%, and the wire's differs by under 1%. The full mesh's density of states is within 3% of the converged one. The phonons' own mesh wasn't refined. The phonons were calculated directly at none of the wavevectors that would double the primitive cell, so an instability there could be missed."]}, "run_times": {"this_property": ["r²SCAN single point, 2 runs (8 atoms): 6 s (96 k-points) and 25 s (896 k-points) on 4 vCPUs (Intel Xeon).", "r²SCAN relaxation (8 atoms, 420 k-points, 4 steps): 9 s on 16 vCPUs (Intel Xeon).", "r²SCAN DFPT electron–phonon coupling with its ground state, Boltzmann resistivity and Eliashberg equations (8 atoms, 9×9×9 k-mesh, 3×3×3 q-mesh, 20×20×20 fine k- and q-mesh): 12 min on 60 vCPUs (AMD EPYC).", "Together these used 12 vCPU-hours."]}}